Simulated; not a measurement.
{"formula": "Sr3Cu2P4", "space_group": "C2/m", "property": "optical response and colour of a metal", "method": {"name": "r²SCAN", "program": "dft", "known_error": "In our tests on 21 metals, its reflectance near 633 nm missed the measured one by 4 percentage points in the median, but by 19 to 28 in copper, TiN and AuAl₂, and in an earlier test by 38 in VN."}, "notes": ["The spectrum is that of independent particles, without local fields or spin–orbit coupling. The free electrons' damping isn't calculated, but taken as 0.1 eV. The transitions between bands are smeared by 0.1 eV, and their lifetimes, which would smooth peaks and dips, are left out.", "A reflectance is a flat surface's at normal incidence, and the colour is that of its mirror reflection in daylight. They and ε are means over polarisations. The film is free-standing and has that mean ε, and the sunlight is AM1.5G. The sphere is far smaller than the wavelength, and a value for a range is a mean over photon energy.", "r²SCAN puts the filled d bands of Cu too high, so any transitions from them begin too low, in a true metal by some tenths of an eV.", "The lowest plasmon is taken as the first energy at which ε₁ rises through zero with an ε₂ under 2, or under 5 if that zero is sharp. The strongest peak of energy loss can lie far higher. Over 8 eV ε₁ often grazes zero, so the plasmon can be many eV wide, and another zero could have counted. Its energy hasn't been tested against measurement."], "values": {"unscreened_plasma_energy_of_free_electrons_eV": 1.86, "least_unscreened_plasma_energy_over_polarisations_eV": 0.76, "polarisation_of_plasmon_and_onset": "in the direction in which the crystal conducts best", "lowest_plasmon_eV": 13.82, "interband_onset_eV": null, "reflectance_percent": {"450 nm": 39, "550 nm": 36, "633 nm": 37, "650 nm": 37}, "permittivity_at_633_nm": {"ε1": 7.1, "ε2": 9.5}, "interband_ε2": {"0.5 eV": 30, "0.75 eV": 25, "1 eV": 19, "1.25 eV": 7.7, "1.5 eV": 5.6, "2 eV": 9.4, "3 eV": 11, "5 eV": 6.4}, "colour_CIELAB": {"L*": 67, "a*": 1, "b*": -3, "C*": 3}, "sunlight_absorbed_by_an_opaque_piece_percent": 59, "daylight_through_a_10_nm_film_percent": 41, "width_of_hyperbolic_range_eV": 0.35, "absorption_of_a_small_sphere_in_water_um2_per_um3": {"400 to 700 nm": 14, "700 to 1350 nm": 6.5}, "mean_interband_ε2_from_800_to_2500_nm": 17}, "structure": {"cell": {"a": 11.372, "b": 4.066, "c": 8.559, "beta": 100.96}, "sites": [["Sr", "2a", 0, 0, 0], ["Sr", "4i", 0.3605, 0, 0.344], ["Cu", "4i", 0.3662, 0, 0.7344], ["P", "4i", 0.0874, 0, 0.3562], ["P", "4i", 0.2783, 0, 0.9511]], "relaxed_in": "r²SCAN", "starting_structure": "a calculated one from the Alexandria database"}, "ground_state": {"method": "r²SCAN", "program": "dft", "energy_above_hull_meV_per_atom": 44, "magnetic_order": "none"}, "notes_on_the_results": {"notes": ["The free electrons' plasma energy is 1.86 eV (2.7 along b, 1.6 at 31° from a and 0.8 at 42° from c). The plasmon is given for light polarised in the direction in which the crystal conducts best. That polarisation's ε₁ first rises through zero at 1.49 eV, but with an ε₂ of 5.3 that is too damped to count as a plasmon. The lowest zero that is sharp, or has little loss, is the plasmon at 13.82 eV.", "Up to 8 eV, the mean ε₂ of the transitions between bands has a local peak of 11 at 2.7 eV. For light polarised in the direction in which the crystal conducts best, the ε₂ of the transitions between bands is already over 1 at 0.3 eV, the lowest energy that is looked at, so no onset is given. A clear window, in which it stays under 1 just above the plasmon, is looked for only where the plasmon lies under 5 eV.", "At 633 nm, depending on the polarisation, the reflectance runs from 33 to 43%, a contrast of 10 points.", "Between 0.5 and 5 eV, a small sphere of it in water absorbs with its most prominent peak at 1.44 eV, where its cross-section for each volume is 13 μm² per μm³ and ε is −2.7 + 5.2i for the polarisation that absorbs most. By 5 eV that cross-section has risen further, to 62. The sphere's plasmon needs ε₁ near −3.5 and a small ε₂.", "From 1.02 eV to 1.37 eV the crystal is hyperbolic: ε₁ is negative for one polarisation and positive for another, and in both larger in size than ε₂. The loss matters least at 1.20 eV, where ε is −16 + 11i along b and 9.7 + 0.61i at 45° from a. Its lower end is set by the negative ε₁, and just beyond it ε is −28 + 29i along b. Its upper end is set by the negative ε₁, and just beyond it ε is −5.7 + 6.0i along b."]}, "run_times": {"this_property": ["r²SCAN single point with independent-particle optics (9 atoms, 384 k-points, 116 bands, k·p interpolation between the k-points): 52 s on 16 vCPUs (AMD EPYC)."]}}